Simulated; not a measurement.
{"formula": "SrCaZn2Sn2", "space_group": "P-3m1", "property": "optical response and colour of a metal", "method": {"name": "r²SCAN", "program": "dft", "known_error": "In our tests on 21 metals, its reflectance near 633 nm missed the measured one by 4 percentage points in the median, but by 19 to 28 in copper, TiN and AuAl₂, and in an earlier test by 38 in VN."}, "notes": ["The spectrum is that of independent particles, without local fields or spin–orbit coupling. The free electrons' damping isn't calculated, but taken as 0.1 eV. The transitions between bands are smeared by 0.1 eV, and their lifetimes, which would smooth peaks and dips, are left out.", "A reflectance is a flat surface's at normal incidence, and the colour is that of its mirror reflection in daylight. They and ε are means over polarisations. The film is free-standing and has that mean ε, and the sunlight is AM1.5G. The sphere is far smaller than the wavelength, and a value for a range is a mean over photon energy. The dip is the lowest clear local minimum from 390 to 750 nm, and its place is only rough."], "caution": "Some of these results are doubtful; see the notes after them.", "structure": {"cell": {"a": 4.578, "c": 8.783}, "sites": [["Sr", "1a", 0, 0, 0], ["Ca", "1b", 0, 0, 0.5], ["Zn", "2d", "1/3", "2/3", 0.2745], ["Sn", "2d", "1/3", "2/3", 0.7394]], "relaxed_in": "r²SCAN", "starting_structure": "a calculated one from the Open Quantum Materials Database"}, "values": {"unscreened_plasma_energy_of_free_electrons_eV": null, "polarisation_of_plasmon_and_onset": "none, as they are those of the mean ε", "lowest_plasmon_eV": null, "interband_onset_eV": null, "reflectance_percent": {"450 nm": 45, "550 nm": 59, "633 nm": 61, "650 nm": 60}, "permittivity_at_633_nm": {"ε1": 8.9, "ε2": 33}, "dip_in_reflectance": {"wavelength_nm": 420, "reflectance_percent": 40}, "interband_ε2": {"0.5 eV": 2.0, "0.75 eV": 0.15, "1 eV": 7.0, "1.25 eV": 27, "1.5 eV": 26, "2 eV": 34, "3 eV": 11, "5 eV": 5.6}, "colour_CIELAB": {"L*": 81, "a*": -2, "b*": 13, "C*": 13}, "sunlight_absorbed_by_an_opaque_piece_percent": 47, "daylight_through_a_10_nm_film_percent": 19, "width_of_hyperbolic_range_eV": 0.0, "absorption_of_a_small_sphere_in_water_um2_per_um3": {"400 to 700 nm": 18, "700 to 1350 nm": 2.3}, "mean_interband_ε2_from_800_to_2500_nm": 13}, "ground_state": {"method": "r²SCAN", "program": "dft", "energy_above_hull_meV_per_atom": 10, "magnetic_order": "none"}, "notes_on_the_results": {"notes": ["In this method it is a semimetal, whose few free carriers depend on how the Fermi level is smeared. Their plasma energy comes out about 1.4 eV (1.6 across c and 0.7 along c), which is too rough to count as a value, and the plasmon gets none either.", "Up to 8 eV, the mean ε₂ of the transitions between bands has local peaks of 32 at 1.4 eV, 34 at 2.0 eV and 14 at 3.3 eV. It is already over 1 at 0.3 eV, the lowest energy that is looked at, so no onset is given. But it falls under 1 higher up. Counting only energies below 5 eV, it stays there longest from 0.56 eV, and that stretch ends at 0.88 eV.", "At 633 nm, by axis, ε is 16 + 44i across c and −6.0 + 11i along c. Depending on the polarisation, it reflects 62% across c and 58% along c, a contrast of 4 points.", "The absorption of a small sphere of it in water has no strong, clear peak between 0.5 and 5 eV, but rises to 80 μm² per μm³ by 5 eV. The sphere's plasmon needs ε₁ near −3.5 and a small ε₂.", "From 3.27 eV to 5.66 eV, ε₁ is negative for one polarisation and positive for another, and that is the widest of several such stretches. But to count as hyperbolic it has to be larger in size than ε₂ in both, and no such range is 0.05 eV wide. Within that stretch it comes nearest at 4.96 eV, where ε is −4.9 + 5.4i across c and 2.5 + 6.1i along c.", "The remaining notes are on the crystal's structure and ground state.", "The crystal's relaxation began in space group P3m1 with 6 atoms in the primitive cell, and ended within 0.03 Å of the higher symmetry of space group P-3m1."]}, "run_times": {"this_property": ["r²SCAN single point with independent-particle optics (6 atoms, 450 k-points, 92 bands, k·p interpolation between the k-points): 57 s on 4 vCPUs (AMD EPYC)."]}}